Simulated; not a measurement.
{"formula": "KNaSmTaO5", "space_group": "P4/nmm", "property": "point defect", "of": {"defect": "Na vacancy"}, "method": {"name": "HSE06 supercell at one k-point, with the atoms held where r²SCAN left them after a search in PBEsol, and corrected for its size", "program": "VASP 6.6.1, with our DFT code for the band gap and the permittivities, and pydefect 0.10.1 for the correction", "known_error": "This sort of defect wasn't checked systematically, but donors' levels deeper than 0.1 eV were 0.3 eV from measured ones on average, and anion vacancies' 0.5 eV; it binds localised holes less deeply than our study in r²SCAN, by up to 2 eV in the widest gaps."}, "notes": ["Charges from +3 to −1 were calculated, in a supercell of 72 atoms whose images lie 11.4 Å apart. There, at one mean-value k-point, away from Γ, VASP relaxed 15 defect structures with PBEsol, and then, with r²SCAN, the best at each charge that the defect held. A relaxation stops, often at its first step in the second functional, once it is predicted to gain under 4 meV more in the first or 8 meV in the second, and that gain is counted. One that runs out of steps may have up to 50 meV left. The size correction (after Kumagai and Oba) uses a static permittivity of 12.2 to 12.8 by axis.", "Each charge's spin was chosen at a k-point that splits degenerate levels, and in PBEsol unless another came close there, so a higher one may be the true one. Only the nearest neighbours are listed, so longer bonds may be left out.", "The remaining notes are on the crystal's structure and ground state.", "Sm is calculated as trivalent, with its 4f electrons held in the core, so their moment and levels are left out. Its PAW file is pslibrary's, regenerated with an added f projector that was set by agreement with VASP.", "Sm's empty 4f level may really lie below the conduction band, and narrow the gap.", "The gap in r²SCAN is usually too narrow, unless a real 4f level lies inside it.", "The ground state's values with spin–orbit coupling are our DFT code's without it, plus the changes that VASP finds in r²SCAN, since our DFT code can't add it with our PAW files that hold 4f electrons in the core."], "caution": "Some of these results are doubtful; see the notes after them.", "values": {"host_band_gap_eV": 5.08, "stable_charges": null, "transition_levels": [{"charges": "+3/+2", "above_valence_band_eV": 0.29, "below_conduction_band_eV": 4.78}, {"charges": "+2/-1", "above_valence_band_eV": null, "below_conduction_band_eV": null}]}, "structure": {"origin_choice": 2, "cell": {"a": 5.691, "c": 8.226}, "sites": [["K", "2a", 0.75, 0.25, 0], ["Na", "2c", 0.25, 0.25, 0.2411], ["Sm", "2b", 0.75, 0.25, 0.5], ["Ta", "2c", 0.25, 0.25, 0.7407], ["O", "2c", 0.25, 0.25, 0.9649], ["O", "8j", 0.0187, 0.0187, 0.6693]], "relaxed_in": "r²SCAN", "starting_structure": "a calculated one from the Materials Project"}, "ground_state": {"method": "r²SCAN", "program": "our DFT code", "energy_above_hull_meV_per_atom": 0, "magnetic_order_without_4f_moments": "none"}, "notes_on_the_results": {"notes": ["VASP then ran HSE06 on five of the defect's structures and on the perfect cell, with the atoms held. Those are the states that were stable in r²SCAN or might become so, and the hybrid hasn't tested any other charge. The valence-band top is the perfect cell's highest level, moved by r²SCAN's step from its k-point to the true top, and the gap of 5.1 eV is HSE06's by our DFT code. These values leave out spin–orbit coupling, which hardly changes the ground state's gap. The 4f electrons of Sm are held in the core, so any band edge, level or trapping that they would bring is left out.", "The study in r²SCAN has these doubts. The closed shell at a charge of +1 came out unstable beside a stable open one, from whose structure it wasn't started. So a lower form or spin of it may have been missed, and its energy and levels aren't settled. By this method a hole also traps itself in the perfect crystal, by 0.81 eV, so no more than the rest of its depth binds it to the defect. The hybrid ran only on its structures, so a level beside a charge of +1 isn't settled here either.", "As the Fermi level rises through the gap, the defect's charge seems to go from +3 to +2, then −1. (+3/+2) lies 0.29 eV above the valence-band top and 4.78 eV below the conduction-band bottom. (+2/−1) isn't settled, and came out 1.06 eV above the valence-band top and 4.02 eV below the conduction-band bottom. It takes more than one electron at once (negative U), and there the charge +1 lies 0.82 eV higher and 0 lies 0.33 eV higher.", "Counting from the valence-band top, the study from r²SCAN's energies, in the same gap, has (+3/+2) at 0.36 eV; (+2/0) unsettled at 0.70 eV; (0/−1) at 1.15 eV. That study's energy at a charge of 0 isn't plain r²SCAN's, whose self-interaction tends to spread a carrier. The trapped hole's energy is taken from its orbital, as calculated in the same structure without that carrier. Not all of that study's levels are settled.", "At a charge of −1, its 5 nearest O (at first 2.28 Å away) move about 0.1 Å outwards. At a charge of +2, with one unpaired electron and 96% of the atoms' spin on two O, one O atom nearby moves 1.6 Å, and then has 1 O at 1.35 Å, while 2 other O atoms move 0.8 to 1.0 Å. At a charge of +3, with two unpaired electrons and 94% of the atoms' spin on two O, one O atom nearby moves 1.2 Å towards the site, and then has 1 O at 1.23 Å, while one other O atom moves 1.1 Å towards the site.", "At a charge of +3, HSE06 leaves a force of 1.9 eV/Å, net of any in the perfect cell, on an atom, so that state might gain up to some tenths of an eV by relaxing. With self-interaction taken out, the study in r²SCAN traps a hole 1.15 eV from the valence-band top, at a charge of 0. Methods can differ by half an eV or more on such a carrier, even on one structure.", "That near the valence-band top, and at so high a charge, (+3/+2) may not lie in the gap at all, given the error of the correction for the cell's size.", "In the study in r²SCAN, the last hole at a charge of +3 is bound hardly more deeply, if at all, than one that traps itself in the perfect crystal, which gains 0.81 eV with its self-interaction avoided. So it may belong or pass to the host, and that charge may not be stable. In such a compound of Ta, HSE06's gap may be too wide as well as too narrow, and the levels' depths err with it."]}, "run_times": {"this_property": ["Our DFT code, r²SCAN single point (18 atoms, 36 k-points): 11 s on 4 vCPUs (Intel Xeon).", "Our DFT code, HSE06 single point (18 atoms, 32 k-points): 41 s on 16 vCPUs (Intel Xeon).", "Our DFT code, r²SCAN single point with band energies (18 atoms, 64 k-points, bands at 4 k-points): 17 s on 4 vCPUs (Intel Xeon).", "Our DFT code, r²SCAN DFPT Γ-point phonons, permittivity and Born charges with their ground state (18 atoms, 36 k-points): 3.5 min on 16 vCPUs (AMD EPYC).", "pydefect, finite-size charge corrections, 24 runs: 2 to 4 s each on 4 vCPUs, summing to 53 s.", "Its runs, timed or not, include those on the perfect crystal, and the semilocal search for the defect's structures."]}}